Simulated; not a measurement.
{"material": "amorphous Hf₇₀Al₂₃Ta₇ oxide", "nominal_atomic_percent": {"Al": 7.88, "Hf": 23.97, "O": 65.75, "Ta": 2.4}, "how_its_cells_were_made": "The learned potential PET-MAD-S 1.6 cooled 6 melts of about 98 atoms (starting temperature 4200 to 4400 K) at 93 to 97 K/ps, with its pressure corrected to DFT's, to 45% of their starting temperature, and then to 300 K in a few ps. VASP, in r²SCAN+rVV10 without spin, then relaxed each glass's atoms and volume at 0 K. Springs kept the hot anions from pairing. So fast a quench leaves more disorder than a real glass has, and the composition may really crystallise or unmix.", "cell": "Number 4 of 6. One cell's values scatter about the glass's.", "atoms_in_the_cell": {"Al": 8, "Hf": 24, "O": 65, "Ta": 2}, "structure": {"method": "A learned potential's quench, last relaxed in r²SCAN+rVV10 by our DFT code.", "cubic_cell_side_angstrom": 10.621, "positions_angstrom": {"Al": [[0.62, 3.94, 7.75], [6.12, 4.54, 6.87], [8.68, 0.4, 3.69], [3.65, 3.56, 7.34], [6.21, 7.03, 3.34], [3.71, 3.25, 1.28], [10.04, 2.47, 5.53], [4.52, 4.53, 4.76]], "Hf": [[10.6, 9.54, 1.89], [2.77, 5.39, 10.01], [10.09, 6.02, 0.01], [4.33, 0.78, 6.4], [4.5, 7.76, 0.96], [1.4, 0.75, 7.24], [2.6, 9.39, 4.16], [6.44, 9.38, 8.72], [9.6, 3.77, 2.82], [9.64, 9.52, 9.45], [6.57, 2.55, 3.77], [9.43, 9.52, 6.05], [2.56, 6.4, 3.24], [6.47, 4.47, 0.96], [4.72, 7.44, 6.03], [9.04, 5.46, 6.31], [5.94, 9.89, 3.98], [7.72, 7.68, 1.0], [3.1, 0.42, 1.47], [9.9, 6.96, 3.48], [5.48, 1.89, 9.46], [2.33, 8.59, 9.28], [8.17, 1.15, 0.72], [2.24, 2.61, 4.37]], "O": [[1.44, 1.09, 0.46], [2.89, 4.5, 3.99], [0.2, 9.7, 7.85], [7.93, 6.9, 3.0], [6.26, 8.0, 4.87], [4.18, 10.53, 3.09], [1.19, 2.88, 6.25], [1.26, 6.72, 10.01], [8.59, 9.64, 0.69], [10.6, 4.36, 9.49], [8.23, 9.44, 7.83], [2.06, 3.66, 0.41], [2.42, 4.44, 8.21], [3.31, 1.87, 7.82], [2.34, 7.42, 7.57], [1.14, 7.95, 2.96], [6.22, 8.21, 10.34], [3.16, 6.05, 1.38], [9.63, 7.44, 5.78], [4.35, 9.51, 5.47], [9.62, 0.73, 2.23], [1.61, 10.42, 2.74], [8.06, 5.63, 0.42], [7.65, 3.62, 2.39], [6.19, 8.65, 2.33], [5.89, 6.34, 1.61], [5.42, 3.36, 7.96], [3.79, 7.14, 9.76], [0.24, 5.71, 7.2], [9.67, 2.92, 0.96], [2.87, 2.25, 2.52], [0.73, 9.26, 10.51], [0.9, 6.07, 4.6], [2.86, 7.41, 5.13], [0.71, 2.17, 8.53], [3.5, 9.44, 0.24], [6.64, 0.34, 10.15], [10.54, 5.36, 2.06], [8.58, 2.18, 4.38], [4.22, 1.72, 0.36], [5.17, 3.5, 2.49], [5.6, 0.45, 7.92], [4.61, 4.27, 10.61], [4.86, 6.11, 4.06], [9.56, 0.96, 9.93], [9.12, 5.08, 4.37], [5.33, 8.19, 7.68], [9.1, 7.56, 9.72], [9.49, 3.58, 6.81], [7.33, 5.68, 7.2], [6.26, 3.98, 5.17], [0.31, 2.81, 3.93], [3.66, 8.11, 2.84], [0.96, 9.03, 5.55], [3.91, 2.95, 5.63], [4.5, 5.3, 6.51], [6.98, 2.78, 10.49], [10.26, 0.76, 5.96], [2.78, 10.07, 7.98], [7.08, 0.73, 2.73], [9.79, 7.63, 1.51], [9.58, 9.28, 3.72], [7.79, 10.24, 5.07], [2.47, 0.69, 5.35], [5.66, 1.16, 4.95]], "Ta": [[1.14, 7.19, 6.17], [0.49, 2.5, 10.4]]}}, "density": {"method": "The volume that VASP's r²SCAN+rVV10 gave after the learned potential's quench.", "known_error": "It was 4% from the measured density (root mean square) in 45 oxide glasses and dense films.", "g_per_cm3": 8.18}, "thermal_conductivity": {"method": "Calculated by the harmonic theory of Allen and Feldman, in r²SCAN+rVV10 without spin, by our plane-wave PAW DFT code. That relaxed the cell's atoms again at its volume, to 0.003 eV/Å, and found its force constants by perturbation theory, at 500 eV and Γ. They were interpolated to 4×4×4 wavevectors, with the long-ranged forces of the Born charges. A mode's diffusivity sums its couplings to the others by the heat flux, and we gave that sum's delta function a Gaussian's standard deviation of 1.2 meV, which is four spacings of the lower half of the modes. The modes have Bose–Einstein statistics, and the structure is frozen at every temperature. Anharmonicity, the long free paths of sound waves, any electrons' heat and a film's interfaces are left out.", "known_error": "It usually reads low, and it failed its check on films. For about 55 bulk oxide glasses at room temperature, it gave a median 0.8 of the measured value, and 0.65 to 1.1 for eight in ten. About a quarter of those were measured as diffusivities, which we multiplied by our own heat capacities. For 19 oxide and nitride films the median was 0.8 too, but that range was 0.5 to 1.6, and it predicted the changes between one laboratory's films no better than assuming none. In–Zn and In–Ga–Zn oxides read 0.45 to 0.75, and no oxide of Hf or Zr could be checked. Other temperatures are nearly unchecked, and the cold values can be much lower still, as Si₃N₄'s was at 100 K.", "at_300_k_w_per_m_k": 0.811, "along_x_y_and_z_at_300_k_w_per_m_k": [0.786, 0.847, 0.799], "by_temperature_w_per_m_k": {"100 K": 0.381, "150 K": 0.535, "200 K": 0.655, "250 K": 0.745, "300 K": 0.811, "400 K": 0.895, "500 K": 0.942, "600 K": 0.971}}, "dielectric_response": {"method": "Perturbation theory in r²SCAN+rVV10 by our DFT code, on a shifted 2×2×2 mesh, with the ions' part from the harmonic modes at Γ. One soft mode can dominate that part in a cell.", "known_error": "These weren't themselves checked against measurements. In 356 oxide cells both constants were a median 2% above those of a method in VASP, whose static constant erred by about 25% against measured oxides. That one was 1.6 to 1.8 times too high for five of nine films with much La or Zr, and only 0.4 to 0.6 of the four highest measured constants, those of Nb₂O₅, SrTa₂O₆, LaLuO₃ and a bismuth borate.", "electronic_dielectric_constant": 4.04, "static_dielectric_constant": 17.3, "mean_born_charges_e": {"Al": 2.97, "Hf": 4.96, "O": -2.37, "Ta": 5.57}}, "run_times": ["r²SCAN+rVV10 relaxation, perturbation theory with a field and Allen–Feldman sums in our DFT code (99 atoms): 757 s on 16 vCPUs (AMD EPYC)."]}